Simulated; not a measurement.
{"formula": "CsPbVO4", "space_group": "P2_1/m", "property": "relaxed structure and formation energy", "method": {"name": "r²SCAN", "program": "dft", "known_error": "On oxides and halides in our tests, it missed measured formation enthalpies by 0.07 eV per atom and volumes by 1% on average. Its competing phases and elements may have used any of our builds. Put on one zero, their energies agreed within 0.13 meV per atom in nine of ten, but about one magnetic run in fifty ended in another state."}, "notes": ["A learned potential took the relaxation's first steps, and DFT finished it. No distortion of lower symmetry was looked for, except any that an order of spins or orbitals brings, so the crystal may be unstable against one.", "The values with spin–orbit coupling rest on a further run, with no atom moved. All the others leave it out. In our tests on four compounds of Pb, formation energies lay 0.12 eV per atom below measured enthalpies on average without the coupling, and 0.03 below with it.", "The hull is built from a list of measured and predicted phases of these elements, in the same method. Most of those were relaxed by a learned potential and then loosely by DFT, which in a few left the potential's cell as it was.", "In our tests the cohesive energies of 22 transition metals missed by 0.4 eV per atom on average, and a compound carries its elements' errors in proportion.", "Without spin–orbit coupling, which lowers free atoms of Tl, Pb, Bi and Po, the cohesive energy is too high.", "A label such as O1 counts that element's sites, in the structure's order.", "The formation energy is relative to bcc Cs, fcc Pb, bcc V and O₂ molecules.", "In a chromate or an alkali metal's vanadate, the gap in r²SCAN can be too wide, as four were by 15 to 23% in our tests.", "With spin–orbit coupling a gap in r²SCAN is usually too narrow, so it needn't be nearer the real one than the gap without."], "values": {"formation_energy_eV_per_atom": -2.211, "energy_above_hull_meV_per_atom": 10, "cohesive_energy_eV_per_atom": 5.0, "band_gap_eV": 3.88, "gap_is_direct": false, "least_direct_gap_eV": 4.03, "density_g_per_cm3": 5.16, "volume_Å3_per_atom": 20.93, "magnetic_order": "none", "formation_energy_with_spin_orbit_eV_per_atom": -2.168, "band_gap_with_spin_orbit_eV": 3.72, "least_direct_gap_with_spin_orbit_eV": 3.85, "dimensions_of_bonding": 3, "is_polar": false, "nearest_neighbours_Å": {"V–O": 1.68, "Pb–O": 2.31, "Cs–O": 3.15}, "neighbours": {"Cs": "8 O at 3.15 to 3.48 Å [1 more O at 4.12 Å]", "Pb": "6 O (3 at 2.31 to 2.38 and 3 at 2.88 to 2.96 Å) [PbO₃ trigonal pyramid; 2 more O at 3.37 Å]", "V": "4 O (1 at 1.68, 1 at 1.71 and 2 at 1.74 Å) [VO₄ tetrahedron]", "O1": "1 V at 1.68 Å, 1 Pb at 2.88 Å and 3 Cs (2 at 3.18 and 1 at 3.24 Å)", "O2": "1 V at 1.71 Å, 1 Pb at 2.38 Å (V–O–Pb 103°) and 1 Cs at 3.15 Å", "O3": "1 V at 1.74 Å, 2 Pb at 2.31 and 2.96 Å and 2 Cs at 3.17 and 3.48 Å"}, "shortest_distances_of_other_pairs_Å": {"Pb–V": 3.24, "Cs–V": 3.79, "Cs–Pb": 3.89}, "lowest_mixture_of_other_formulas": [{"formula": "Pb4V2O9", "space_group": "Pnma", "share_of_atoms": 0.536, "formation_energy_eV_per_atom": -1.981}, {"formula": "Cs4V2O7", "space_group": "C2/m", "share_of_atoms": 0.464, "formation_energy_eV_per_atom": -2.471, "structure_is_by_analogy": true}], "energy_above_that_mixture_meV_per_atom": -2}, "structure": {"cell": {"a": 6.522, "b": 6.028, "c": 7.81, "beta": 107.38}, "sites": [["Cs", "2e", 0.2212, 0.25, 0.4503], ["Pb", "2e", 0.2778, 0.25, 0.961], ["V", "2e", 0.7576, 0.25, 0.8384], ["O", "2e", 0.878, 0.25, 0.676], ["O", "2e", 0.9533, 0.25, 0.0411], ["O", "4f", 0.4047, 0.5172, 0.1783]], "relaxed_in": "r²SCAN", "before_relaxation": {"source": "a calculated one from the Alexandria database", "space_group": "P2_1/m", "cell": {"a": 6.56, "b": 6.191, "c": 7.937, "beta": 107.28}, "sites": [["Cs", "2e", 0.2144, 0.25, 0.4476], ["Pb", "2e", 0.2815, 0.25, 0.9679], ["V", "2e", 0.7602, 0.25, 0.8374], ["O", "2e", 0.891, 0.25, 0.6795], ["O", "2e", 0.9535, 0.25, 0.043], ["O", "4f", 0.4051, 0.5194, 0.1822]]}}, "notes_on_the_results": {"notes": ["Through its 6 O, Pb shares edges with 2 Pb and 2 V, and corners with 2 V. Through its 4 O, V shares edges with 2 Pb, and corners with 2 Pb. That count leaves out Cs.", "The crystal lies 10 meV per atom above another structure of this formula, one built by analogy with a form of CsPbPO₄, in space group Pnma. That structure has a formation energy of −2.221 eV per atom and 20.1 Å³ per atom, and is listed with 28 atoms in its primitive cell. On its own mesh of k-points, that structure's gap is 3.5 eV in r²SCAN.", "The relaxed crystal is itself among the listed phases, one from Alexandria.", "No moments survive from a start with parallel spins.", "The band gap is indirect, from the zone-boundary point k = (0.5, 0.5, 0) to the zone-boundary point k = (0.5, 0, −0.5). The least direct gap lies at a point near k = (0.5, 0.24, −0.15). Here k is in the reciprocal axes of the conventional cell."]}, "run_times": {"relaxation_and_ground_state": ["The learned potential PET-OMat, first guess at the structure, which DFT may not use (14 atoms): 8 s on 4 vCPUs (Intel Xeon).", "r²SCAN single point, 3 runs (14 atoms): from 8 s (24 k-points) to 36 s (120 k-points) on 4 vCPUs (Intel Xeon), summing to 76 s.", "r²SCAN relaxation (14 atoms, 36 k-points, 7 steps): 15 s on 16 vCPUs (Intel Xeon).", "r²SCAN single point with band energies (14 atoms, 36 k-points, bands at 101 k-points): 16 s on 16 vCPUs (Intel Xeon).", "r²SCAN single point with band energies, 2 runs (14 atoms, 36 k-points): 15 s (bands at 35 k-points) and 29 s (bands at 25 k-points) on 4 vCPUs (Intel Xeon).", "r²SCAN+SOC single point with band energies, 2 runs (14 atoms, 24 k-points): 8 s (bands at 14 k-points) and 20 s (with a search for the band edges over many further k-points) on 16 vCPUs.", "Together these used 24 vCPU-minutes."]}}